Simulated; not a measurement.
{"formula": "Ca4N2S", "space_group": "Cmcm", "property": "refractive index and optical absorption", "method": {"name": "r²SCAN by independent particles, moved to HSE06's gap, without excitons, local fields, phonons or spin–orbit coupling", "program": "dft", "known_error": "In our tests on 54 crystals with direct gaps over 1.2 eV, it missed the refractive index measured below the gap by 3% on average, while Abbe numbers were about a quarter too high, and absorption near the edge was often only half the measured."}, "notes": ["The onsets share the error of HSE06's gap. In our tests on 150 semiconductors to which it gave 1 to 4 eV, HSE06 missed the measured gap by 0.3 eV on average, and was up to about 1 eV too narrow in ionic ones.", "The remaining notes are on the crystal's structure and ground state.", "The gap in r²SCAN is typically 20 to 30% too narrow, by our tests."], "caution": "Some of these results are doubtful; see the notes after them.", "structure": {"cell": {"a": 3.667, "b": 12.106, "c": 11.931}, "sites": [["Ca", "4a", 0, 0, 0], ["Ca", "4c", 0, 0.4439, 0.25], ["Ca", "8f", 0, 0.2642, 0.604], ["N", "8f", 0, 0.3639, 0.069], ["S", "4c", 0, 0.1111, 0.25]], "relaxed_in": "r²SCAN", "starting_structure": "a calculated one from the Alexandria database"}, "values": {"refractive_index_at_long_wavelengths": 2.33, "electronic_permittivity": 5.41, "refractive_index_at_589_nm": 2.61, "refractive_index_at_589_nm_by_polarisation": {"along a": 2.7, "along b": 2.52, "along c": 2.61}, "birefringence_at_long_wavelengths": 0.07, "birefringence_at_589_nm": 0.177, "abbe_number": null, "onset_of_direct_absorption_at_1_per_μm_eV": 2.12, "onset_above_band_gap_eV": 0.22, "onset_of_direct_absorption_at_10_per_μm_eV": 2.72, "direct_absorption_at_589_nm_per_μm": 0.89, "efficiency_of_an_ideal_solar_cell_0.5_μm_thick_by_direct_absorption_percent": 17.1}, "ground_state": {"method": "r²SCAN", "program": "dft", "energy_above_hull_meV_per_atom": 17, "magnetic_order": "none"}, "notes_on_the_results": {"notes": ["Every transition is moved up by 0.51 eV, which makes the least direct gap 2.04 eV, as in HSE06. The band gap in HSE06 is 1.90 eV, and without phonons nothing is absorbed between the two.", "The transition across r²SCAN's least direct gap, at Γ, is weak: its Kane energy 2|p|²/m is 0.72 eV, as a mean over polarisations (2.2 along a, 0.00 along b and 0.00 along c). The first transition at that point whose mean Kane energy is 1 eV or more lies 0.66 eV higher.", "Some polarisation reaches 1 per μm at 2.05 eV, and at 2.50 eV all of them do, a spread of 0.45 eV. By axis, it is first reached at 2.05 eV along a, 2.42 eV along b and 2.50 eV along c.", "Up to 9 eV, the mean ε₂, smoothed, has peaks of 5.4 at 4.0 eV, 5.3 at 5.9 eV and 6.4 at 8.5 eV.", "Light of 589 nm lies above the direct gap, so the index there is the real part of a complex one, which we haven't tested and which can change fast with the wavelength. The mean index rises by 0.2870 from 656 to 486 nm, for an Abbe number of 5.6, which doesn't count, since the crystal absorbs at or near those wavelengths.", "Sunlight (AM1.5G) offers 17.0 mA/cm² above the band gap of 1.90 eV, of which a film 500 nm thick on a mirror, with no reflection at its front, absorbs 11.7 by direct transitions. With only the radiative loss of a perfect absorber with that gap, a film's efficiency would be 17.1%."]}, "run_times": {"this_property": ["HSE06 single point with band energies (14 atoms, 96 k-points, bands at 1 k-point): 35 s on 16 vCPUs (AMD EPYC).", "r²SCAN single point with independent-particle optics, 2 runs (14 atoms, 80 k-points): 17 s (1 k-point for the optics, 63 empty bands) and 6.0 min (92 empty bands) on 4 vCPUs (AMD EPYC).", "Together these used 35 vCPU-minutes."]}}